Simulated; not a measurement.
{"material": "amorphous NbYO₄ on GaN", "family": "amorphous insulators on GaN and silicon carbide", "design": {"channel": "GaN", "host": "Y", "guest": "Nb", "share": 0.5, "nitrogen": 0}, "what": "one cell of amorphous NbYO₄", "formula": "Nb16Y16O64", "method": "Quenched from the melt with the learned potential PET-MAD, which also gave the vibrations, and relaxed with its cell in r²SCAN (our DFT code). The gap with vibrations is from one snapshot, so its difference from the gap at rest is noisy. A gap is at Γ. It passes over one filled level for every 20 anions, and up to as many empty ones that are spread over fewer than ten atoms. The number of empty levels that are passed over is 1 in r²SCAN, 2 in HSE06, and in dielectric-dependent PBE0 2 at rest and 3 in the snapshot. So those four gaps may not all end on the same level. With 1 empty level passed over in each, and the same filled ones, the gaps would be 3.76, 4.81, 5.60 and 5.09 eV. Our DFT code is version 0.2.0, and VASP is version 6.6.1, in our patched build r10. PET-MAD gives forces in two ways, as the gradient of its energy and by a quicker direct prediction, which needn't agree with it. This cell was quenched with the gradient, and the glasses in the method's own check against measurements with the direct forces. The optical permittivity is from r²SCAN in VASP.", "check_against_measurements": {"summary": "Barriers for holes were compared with 18 photoemission values from three groups, mostly of simple oxides on GaN. A change of insulator within one group's values was 0.63 eV off, against 1.03 eV for predicting no change, but among the metal oxides alone it was hardly better than predicting no change. Barriers for electrons failed the same check (1.6 eV off, no better than no change), and oxynitrides, the interface's own dipole and the other properties are unchecked.", "properties": {"barrier for holes": {"bar": "missed, with an error in a change of 0.63 eV, where 0.5 was allowed and predicting no change gives 1.03", "least_change_taken_as_resolved": "0.65 eV"}}, "failed": {"barrier for electrons": "an error in a change of 1.63 eV, against a bar of 0.50 and 1.60 for predicting no change"}}, "known_limit": "Against 12 measured cases on GaN and SiC, ten of this method's conduction edges were within about 0.8 eV, as often high as low. MgO's was about 3 eV too low, and that of an oxide of Al and Ti 1.5 eV too high. So a change in the barrier for electrons between insulators was no better than predicting none.", "caveats": ["By our own rule, a cell is partly crystallised if its cations' strongest Bragg peak is over half a perfect crystal's. Glassy ones have 0.15 to 0.4 of it, and some lie between.", "The hybrid's gaps of these glasses can miss those of real films by about 2 eV either way. Silica's is 9.9 eV against a measured 8.9 (Afanas'ev and Stesmans, 2000), and MgO's barriers on GaN are 2.3 eV for holes and 0.1 for electrons, against a measured 1.2 and 2.8 (Supardan and colleagues, 2019)."], "quench_ps": 13.8, "partly_crystallised": false, "density_g_cm3": 4.616, "optical_permittivity_zz": 3.964, "gap_ev": {"r2scan": 3.76, "hse06": 4.85, "dielectric_dependent_pbe0": 5.639, "dielectric_dependent_pbe0_with_vibrations": 5.547}, "cations": {"Nb": {"anions_around": 5.5, "median_bond_angstrom": 1.949}, "Y": {"anions_around": 7.062, "median_bond_angstrom": 2.321}}, "largest_force_left_ev_angstrom": 0.063, "structure_from_learned_potential": {"lattice_angstrom": [[11.347, 0.0, 0.0], [0.0, 11.347, 0.0], [0.0, 0.0, 11.347]], "sites_fractional": [["O", 0.2345, 0.8237, 0.4011], ["Y", 0.2539, 0.6526, 0.8447], ["O", 0.9844, 0.8489, 0.5986], ["O", 0.7851, 0.9996, 0.9901], ["Y", 0.1487, 0.2351, 0.1258], ["Y", 0.4065, 0.8985, 0.445], ["O", 0.6231, 0.135, 0.1067], ["O", 0.6257, 0.9031, 0.847], ["O", 0.5529, 0.7967, 0.3358], ["O", 0.5096, 0.2432, 0.3081], ["Nb", 0.0674, 0.2872, 0.8165], ["O", 0.3718, 0.8065, 0.8819], ["Y", 0.3479, 0.1758, 0.7881], ["O", 0.0865, 0.2039, 0.6691], ["Y", 0.6965, 0.6069, 0.6449], ["Nb", 0.7722, 0.852, 0.9083], ["Nb", 0.8786, 0.215, 0.3293], ["O", 0.8891, 0.3059, 0.7855], ["Nb", 0.3598, 0.4529, 0.6038], ["O", 0.7644, 0.7596, 0.4869], ["O", 0.5801, 0.0114, 0.4515], ["Nb", 0.2221, 0.4386, 0.3451], ["O", 0.8964, 0.5804, 0.0382], ["O", 0.2039, 0.2344, 0.8996], ["O", 0.039, 0.1895, 0.2917], ["O", 0.1547, 0.5689, 0.9936], ["O", 0.6838, 0.1561, 0.8611], ["O", 0.928, 0.898, 0.8268], ["O", 0.0188, 0.3457, 0.9983], ["O", 0.295, 0.9897, 0.7233], ["Nb", 0.4274, 0.4107, 0.9965], ["O", 0.0781, 0.709, 0.7989], ["O", 0.4766, 0.3019, 0.8784], ["O", 0.7644, 0.6182, 0.2308], ["O", 0.0126, 0.09, 0.0819], ["O", 0.7825, 0.8363, 0.2603], ["O", 0.5575, 0.9216, 0.0732], ["O", 0.7399, 0.3286, 0.3472], ["Y", 0.6356, 0.9726, 0.2442], ["Y", 0.7046, 0.5498, 0.9999], ["Nb", 0.0264, 0.9748, 0.9711], ["Nb", 0.0401, 0.5014, 0.0736], ["O", 0.235, 0.5997, 0.3082], ["O", 0.9905, 0.1096, 0.8617], ["O", 0.2383, 0.8059, 0.1518], ["Y", 0.6577, 0.3114, 0.173], ["O", 0.4385, 0.0458, 0.9159], ["Y", 0.3569, 0.9363, 0.0682], ["Y", 0.6065, 0.3779, 0.469], ["O", 0.003, 0.8208, 0.2903], ["O", 0.5134, 0.0544, 0.6991], ["O", 0.6228, 0.5735, 0.4481], ["O", 0.0904, 0.4315, 0.7544], ["O", 0.6678, 0.5316, 0.8199], ["O", 0.5173, 0.4573, 0.6404], ["Y", 0.9691, 0.0382, 0.6774], ["Nb", 0.6365, 0.0705, 0.5912], ["O", 0.7429, 0.7463, 0.0297], ["O", 0.2988, 0.1122, 0.1471], ["O", 0.0182, 0.0439, 0.4919], ["Nb", 0.8885, 0.731, 0.1645], ["O", 0.6339, 0.2313, 0.5946], ["O", 0.7309, 0.359, 0.9866], ["O", 0.3093, 0.3598, 0.0903], ["O", 0.9072, 0.6038, 0.6286], ["O", 0.8458, 0.2542, 0.1677], ["Nb", 0.6818, 0.6991, 0.3597], ["O", 0.4584, 0.8239, 0.6249], ["O", 0.9344, 0.2779, 0.4767], ["O", 0.9528, 0.8331, 0.0472], ["O", 0.4376, 0.9868, 0.265], ["O", 0.2897, 0.5816, 0.6695], ["O", 0.1809, 0.9514, 0.9604], ["Y", 0.6754, 0.3423, 0.7809], ["O", 0.3144, 0.3034, 0.6477], ["Nb", 0.6022, 0.0502, 0.9622], ["O", 0.7488, 0.4291, 0.6083], ["Y", 0.9409, 0.4113, 0.6134], ["O", 0.1078, 0.4189, 0.2113], ["O", 0.5512, 0.4615, 0.0993], ["O", 0.3158, 0.0843, 0.4379], ["O", 0.3776, 0.4443, 0.4347], ["Y", 0.8514, 0.2059, 0.9784], ["Nb", 0.9499, 0.7399, 0.7123], ["Y", 0.8961, 0.9121, 0.4264], ["Nb", 0.1612, 0.7506, 0.2782], ["O", 0.7994, 0.0689, 0.3422], ["Nb", 0.3779, 0.1445, 0.2951], ["O", 0.3896, 0.5408, 0.9146], ["O", 0.786, 0.7391, 0.7744], ["O", 0.2539, 0.2711, 0.3153], ["O", 0.1345, 0.4175, 0.4756], ["Nb", 0.4263, 0.9067, 0.7612], ["O", 0.788, 0.0122, 0.6129], ["Y", 0.1296, 0.19, 0.4707], ["O", 0.0266, 0.6337, 0.2012]]}, "structure_after_r2scan": {"lattice_angstrom": [[10.978, -0.169, -0.263], [-0.169, 11.689, -0.341], [-0.263, -0.341, 11.044]], "sites_fractional": [["O", 0.2398, 0.8289, 0.4016], ["Y", 0.2441, 0.6427, 0.8564], ["O", 0.0047, 0.8437, 0.5846], ["O", 0.7897, 0.9962, 0.9734], ["Y", 0.1403, 0.2362, 0.1413], ["Y", 0.4157, 0.9155, 0.4579], ["O", 0.6453, 0.1389, 0.0868], ["O", 0.6153, 0.8948, 0.8359], ["O", 0.5464, 0.7993, 0.341], ["O", 0.5236, 0.2333, 0.3083], ["Nb", 0.0736, 0.2927, 0.8269], ["O", 0.3556, 0.8069, 0.8825], ["Y", 0.3386, 0.1731, 0.7685], ["O", 0.1364, 0.1908, 0.7007], ["Y", 0.6737, 0.5947, 0.6526], ["Nb", 0.7673, 0.8405, 0.9011], ["Nb", 0.8858, 0.2243, 0.3366], ["O", 0.9006, 0.302, 0.7846], ["Nb", 0.3402, 0.4516, 0.5845], ["O", 0.773, 0.7806, 0.4871], ["O", 0.6064, 0.0066, 0.4647], ["Nb", 0.2588, 0.4487, 0.3119], ["O", 0.884, 0.5751, 0.0387], ["O", 0.2391, 0.2765, 0.9203], ["O", 0.0459, 0.188, 0.3032], ["O", 0.1443, 0.5595, 0.0067], ["O", 0.6738, 0.1412, 0.8306], ["O", 0.9292, 0.8919, 0.8166], ["O", 0.0207, 0.3378, 0.0016], ["O", 0.2557, 0.9792, 0.7181], ["Nb", 0.3906, 0.3894, 0.9934], ["O", 0.0694, 0.6977, 0.7864], ["O", 0.472, 0.2989, 0.8713], ["O", 0.7509, 0.6274, 0.2234], ["O", 0.0003, 0.0906, 0.0933], ["O", 0.778, 0.8414, 0.2563], ["O", 0.5557, 0.9314, 0.0665], ["O", 0.751, 0.3366, 0.3555], ["Y", 0.6369, 0.9761, 0.2508], ["Y", 0.6825, 0.5446, 0.0145], ["Nb", 0.0104, 0.9763, 0.9765], ["Nb", 0.0264, 0.4969, 0.0865], ["O", 0.249, 0.605, 0.2919], ["O", 0.9989, 0.1119, 0.8682], ["O", 0.2388, 0.8012, 0.1416], ["Y", 0.6615, 0.3093, 0.1714], ["O", 0.4289, 0.044, 0.9033], ["Y", 0.3502, 0.9389, 0.0667], ["Y", 0.6009, 0.3716, 0.4695], ["O", 0.0052, 0.8293, 0.2794], ["O", 0.4893, 0.031, 0.6743], ["O", 0.6322, 0.5772, 0.4459], ["O", 0.102, 0.4255, 0.7553], ["O", 0.6536, 0.5278, 0.829], ["O", 0.5092, 0.4623, 0.6281], ["Y", 0.0317, 0.0195, 0.6861], ["Nb", 0.6528, 0.073, 0.618], ["O", 0.7258, 0.7402, 0.0182], ["O", 0.2971, 0.1165, 0.1424], ["O", 0.039, 0.0546, 0.5001], ["Nb", 0.881, 0.7349, 0.163], ["O", 0.6275, 0.2258, 0.5979], ["O", 0.7314, 0.3568, 0.9842], ["O", 0.3015, 0.3861, 0.1443], ["O", 0.893, 0.6056, 0.6096], ["O", 0.8577, 0.2638, 0.1714], ["Nb", 0.6778, 0.7062, 0.3653], ["O", 0.4256, 0.8085, 0.6239], ["O", 0.96, 0.2909, 0.4905], ["O", 0.9352, 0.8288, 0.0363], ["O", 0.4352, 0.9891, 0.2661], ["O", 0.2919, 0.5719, 0.6802], ["O", 0.1682, 0.9524, 0.9644], ["Y", 0.6599, 0.3415, 0.785], ["O", 0.3219, 0.2994, 0.623], ["Nb", 0.6009, 0.042, 0.948], ["O", 0.7408, 0.4241, 0.6226], ["Y", 0.9341, 0.4244, 0.6242], ["O", 0.0879, 0.419, 0.227], ["O", 0.5335, 0.4323, 0.0943], ["O", 0.325, 0.0908, 0.448], ["O", 0.4087, 0.4487, 0.411], ["Y", 0.848, 0.2026, 0.9744], ["Nb", 0.945, 0.7439, 0.6921], ["Y", 0.9048, 0.9283, 0.4259], ["Nb", 0.1661, 0.7508, 0.2717], ["O", 0.8054, 0.0801, 0.338], ["Nb", 0.3778, 0.1455, 0.301], ["O", 0.3768, 0.5236, 0.928], ["O", 0.7771, 0.7366, 0.7609], ["O", 0.2614, 0.2665, 0.3229], ["O", 0.1875, 0.4337, 0.4682], ["Nb", 0.3966, 0.9018, 0.7556], ["O", 0.8136, 0.0288, 0.6255], ["Y", 0.15, 0.2095, 0.4845], ["O", 0.0186, 0.6355, 0.2121]]}, "run_times": ["r²SCAN and HSE06 on the channel's crystal in our DFT code (4 atoms): 11 s on 16 vCPUs (Intel Xeon).", "melt and quench of the insulator on the channel with PET-MAD, 10 runs (279 atoms): 805 to 2,415 s each on 16 vCPUs (AMD EPYC, Intel Xeon).", "r²SCAN relaxation of the stack in our DFT code, 10 runs (369 atoms): 397 to 847 s each on 16 vCPUs (AMD EPYC, Intel Xeon).", "melt, quench and vibrations of the glass with PET-MAD, on its energy's gradient, 6 runs (96 atoms): 2,580 to 2,830 s each on 4 vCPUs (AMD EPYC).", "r²SCAN relaxation of the glass in our DFT code, 6 runs (96 atoms): 175 to 1,044 s each on 16 vCPUs (AMD EPYC, Intel Xeon).", "levels of the glass in our DFT code, once with HSE06 and twice with dielectric-dependent PBE0, 6 runs (96 atoms): 197 to 313 s each on 16 vCPUs (AMD EPYC)."]}